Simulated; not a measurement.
{"step": "SiH2N(CH3)2* → N(CH3)2* + SiH2*", "face": "tetragonal MoSi₂(110)", "about": "Part of a network of reactions for the thermal atomic layer deposition of MoSi2 on itself. The slab was cut from the crystal at rev-vdW-DF2's lattice (a = 3.215, c = 7.867 Å), and is 6.8 Å thick, with its lowest 50% of atoms held and Mo and Si outermost. In rev-vdW-DF2 its surface energy is 8% above that of the lowest face that was tried, (112), at chemical potentials midway between those of the film's equilibria with its two neighbouring solids. In rev-vdW-DF2's tests of this slab with Cl, CO and an adatom, a finer k-mesh than the energies' moved an energy of adsorption by up to 0.005 eV (0.2%), a wider cell (where the site was the same) by 0.007 eV (0.3%), and more held layers by 0.04 eV (2.1%), where the percentages are of those energies' mean size. The film is taken to be this form of the crystal, though it may grow in another, or be amorphous.", "method": "Plane-wave PAW DFT in our DFT code. rev-vdW-DF2 made the structures and vibrations, from starts that learned potentials proposed, and r²SCAN+rVV10, optB88-vdW and RPBE are single points on those structures. optB88-vdW is close kin to rev-vdW-DF2, so their agreement shows little, and RPBE has no dispersion, so it binds large fragments too weakly. A star marks what is adsorbed. Each fragment is alone in its cell on a clean face, where a film that grows is crowded and rough. Energies are electronic, with no zero-point energy unless they say so. The slab is Mo28Si56, with its lowest 42 atoms held, in a cell of 1.25 nm² by 25 Å, with a dipole correction. Its k-mesh is 2×2 shifted for structures and 3×3 for energies, which are extrapolated from a Gaussian smearing of 0.2 eV. Each energy had a search for lower electronic states. rev-vdW-DF2's also tested for a magnet, and the other methods have spin only where it found one. Wavenumbers are with the slab held still, so by the reduced mass the stretch of a bond to one of its atoms is too low, by up to about half where that atom is much the lighter. Reactants and products are each at their lowest found, and apart, from runs that aren't among those timed here. Atoms count as bonded within 1.22 times the sum of their covalent radii plus 0.1 Å, and hollows of different stacking aren't told apart.", "search": "The learned potential PET-MAD began 18 scans and 40 guesses with the bonds half made, and refined the lowest, which it also tried at 24 other places. Another learned potential climbed from 32 copies of the lowest tops. DFT tried 4 of the lowest paths, and a lower one may exist. Moves between sites and conformers are taken to be faster than the step. One calculator jumped between all these structures, which is the likely cause of any warning on its trajectory's energy.", "known_errors": ["Against 15 barriers of small molecules on Ru, Rh, Ir and NiAl, derived from measurements (three are those of functionals that match molecular beams, one of them RPBE), the mean absolute error was 0.41 eV (46% of the mean size) in rev-vdW-DF2, 0.50 (55%) in r²SCAN+rVV10, 0.35 (39%) in optB88-vdW and 0.16 (18%) in RPBE. On average rev-vdW-DF2 put the 7 from the gas 0.56 eV (77%) too low, the 5 splittings on the surface 0.29 eV (31%) too low and the 3 recombinations 0.28 eV (22%) too high. In rev-vdW-DF2, 29 differences between them of over 0.2 eV (0.87 on average) were 58% off, and 86% had the right sign. So rev-vdW-DF2 missed our pass mark (0.2 eV and 25%, with differences under 50% off and 85% right in sign). RPBE met it. Trends between faces are barely tested. No measured case had a halogen, a precursor or a large ligand, or was on Mo or a silicide.", "A random 162 steps were searched again on PET-MAD alone, about three times as hard and from another seed. In rev-vdW-DF2 its top was over 0.1 eV lower (about 14% of a typical barrier) in 24, and that much higher in 11. Only 10 of the lower ones were converged saddles that lead to the products, and those were at most 0.5 eV lower.", "As a test of the program alone, VASP made r²SCAN+rVV10 single points on the same structures for 1099 steps of smaller fragments without spin. Its barriers differed from our DFT code's by a mean 0.004 eV (0.6% of their mean size), and by at most 0.03."], "outcome": "The top is a saddle that was converged on DFT's forces, with a negative curvature along its mode. DFT relaxations from its two sides gave the structures before and after it. Those could stop at 0.05 eV/Å, so either may be a shelf and no true minimum.", "top_above_the_reactants_eV": {"rev-vdW-DF2": 0.58, "r²SCAN+rVV10": 0.61, "optB88-vdW": 0.63, "RPBE": 0.61, "range": "0.05 eV, 8% of their mean size (0.05 eV without RPBE)"}, "reaction_energy_eV": {"rev-vdW-DF2": 0.01, "r²SCAN+rVV10": 0.0, "optB88-vdW": 0.1, "RPBE": -0.05, "range": "0.15 eV, of values near zero (0.10 eV without RPBE)", "signs": "differ, but only by RPBE's"}, "rates": {"about": "By transition-state theory, at kT/h over the highest in free energy of the top and the two sides, with no tunnelling, diffusion or count of equivalent paths. Where two fragments meet, a constant is per site, and is to be multiplied by both coverages. The adsorbate's atoms vibrate harmonically on a rigid slab, with imaginary modes and those under 50 cm⁻¹ raised to that, which understates the entropy of what is loosely bound.", "°C": [200, 300, 400], "forward": {"rev-vdW-DF2_zero_point_change_to_the_top_eV": -0.08, "rev-vdW-DF2_prefactor_over_the_top_at_300_°C_per_s": "2.7e+12", "log10_rate_constant_per_s": {"rev-vdW-DF2": [7.1, 8.1, 8.8], "r²SCAN+rVV10": [6.8, 7.8, 8.5], "optB88-vdW": [6.6, 7.6, 8.4], "RPBE": [6.8, 7.8, 8.5], "range": [0.5, 0.5, 0.4], "range_without_RPBE": [0.5, 0.5, 0.4]}}, "backward": {"rev-vdW-DF2_zero_point_change_to_the_top_eV": 0.02, "rev-vdW-DF2_prefactor_over_the_top_at_300_°C_per_s": "3.0e+11", "log10_rate_constant_per_s": {"rev-vdW-DF2": [5.2, 6.2, 7.0], "r²SCAN+rVV10": [4.8, 5.9, 6.7], "optB88-vdW": [5.6, 6.6, 7.3], "RPBE": [4.2, 5.5, 6.3], "range": [1.4, 1.1, 1.0], "range_without_RPBE": [0.8, 0.7, 0.6]}}}, "in_rev-vdW-DF2": {"apart": {"SiH2N(CH3)2*": "N to 1 Si; Si to 1 Mo and 1 Si", "N(CH3)2*": "N to 1 Mo", "SiH2*": "Si to 1 Mo and 2 Si; H to 1 Mo"}, "along_the_path": {"before": {"eV_against_the_top_on_the_structures_mesh": -0.5, "parting_N5–Si10_Å": 1.85, "bonded": "N to 1 Si; Si to 1 Mo and 2 Si; H to 1 Mo"}, "top": {"eV_against_the_top_on_the_structures_mesh": 0.0, "parting_N5–Si10_Å": 2.63, "bonded": "N to 1 Si; Si to 1 Mo and 2 Si; H to 1 Mo"}, "after": {"eV_against_the_top_on_the_structures_mesh": -0.03, "parting_N5–Si10_Å": 3.12, "bonded": "N to 1 Si; Si to 1 Mo and 2 Si; H to 1 Mo"}}, "at_the_top": {"bonds_to_the_slab_Å": {"N5–Si(s)": [1.85], "Si10–Si(s)": [2.28, 2.38], "Si10–Mo(s)": [2.54], "H11–Mo(s)": [1.83]}, "own_bonds_Å": {"C1–N5": 1.46, "N5–C6": 1.46, "Si10–H11": 1.75, "Si10–H12": 1.49}, "bader_charge_e": -0.85, "bader_charges_e": {"C1": 0.33, "N5": -1.33, "C6": 0.32, "Si10": 0.95}, "work_function_eV": {"clean": 4.45, "with_it": 4.07}, "d_band_centre_of_the_bonded_atoms_when_clean_eV": -0.11, "largest_move_of_a_slab_atom_Å": 0.49, "wavenumbers_cm-1": "94i 84 121 148 208 238 258 286 303 354 365 480 517 575 588 899 921 1014 1059 1112 1135 1194 1350 1383 1399 1425 1432 1445 1517 2122 2677 2870 2879 2922 2928 2991", "structure_Å": "C1 0.00 0.00 2.78; H2 1.07 0.25 2.90; H3 -0.39 -0.35 3.76; H4 -0.09 -0.89 2.10; N5 -0.80 1.11 2.29; C6 -0.83 2.21 3.24; H7 -1.48 3.02 2.87; H8 -1.25 1.86 4.21; H9 0.18 2.62 3.44; Si10 -3.25 0.30 1.75; H11 -3.29 2.05 1.74; H12 -3.43 0.11 3.21; Si(s) -0.52 1.47 0.49; Si(s) -2.15 -0.57 -0.05; Si(s) -4.95 -0.03 0.11; Mo(s) -3.17 2.06 -0.08"}}, "run_times": ["a search for a fragment's poses with the learned potential PET-MAD (96 atoms): 477 s on 16 vCPUs (AMD EPYC).", "a search for a step's saddles with the learned potential PET-MAD (96 atoms): 1,228 s on 16 vCPUs (AMD EPYC).", "rev-vdW-DF2 search for a saddle and its ends in our DFT code, with the learned potential PET-MAD choosing the steps, 2 runs (96 atoms): 373 to 522 s each on 16 vCPUs (AMD EPYC).", "rev-vdW-DF2 relaxation of a slab in our DFT code (84 atoms): 23 s on 16 vCPUs (AMD EPYC).", "rev-vdW-DF2 single point on a slab in our DFT code, with a search for lower electronic states, 3 runs (84 to 96 atoms): 23 to 327 s each on 16 vCPUs (AMD EPYC).", "r²SCAN+rVV10 single point on a slab in our DFT code, with a search for lower electronic states, 2 runs (84 to 96 atoms): 89 to 210 s each on 16 vCPUs (AMD EPYC, Intel Xeon).", "optB88-vdW single point on a slab in our DFT code, with a search for lower electronic states, 2 runs (84 to 96 atoms): 34 to 66 s each on 16 vCPUs (AMD EPYC).", "RPBE single point on a slab in our DFT code, with a search for lower electronic states, 2 runs (84 to 96 atoms): 37 to 124 s each on 16 vCPUs (AMD EPYC, Intel Xeon).", "searches for saddles and their ends with a learned potential, and not DFT (96 atoms): 32 s on one shared H100.", "rev-vdW-DF2 force constants of an adsorbate by finite differences in our DFT code, 2 runs (96 atoms): 668 to 800 s each on 16 vCPUs (AMD EPYC, Intel Xeon)."]}